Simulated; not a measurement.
{"formula": "BaTe3S6", "space_group": "Cmc2_1", "property": "lattice thermal conductivity", "of": {"temperature_K": 300}, "method": {"name": "harmonic phonons by finite displacements in r²SCAN+rVV10", "program": "Our DFT code for the forces and phonopy 4.13 for the interpolation, with our own scripts for the force constants and sums", "known_error": "In our tests of r²SCAN, 11 of 136 crystals with a measured structure had an imaginary mode, and in 7 crystals whose lowest mode was at 20i to 73i cm⁻¹, VASP's lay within 9 cm⁻¹ of it."}, "notes": ["Wavevectors q are in the reciprocal axes of the conventional cell.", "The values leave out spin–orbit coupling.", "The remaining notes are on the crystal's structure and ground state.", "Without spin–orbit coupling, a narrow gap in r²SCAN+rVV10 of a compound of Sb, Te, Hg or Tl can be too wide as well as too narrow.", "With spin–orbit coupling a gap in r²SCAN+rVV10 is usually too narrow, so it needn't be nearer the real one than the gap without."], "caution": "Some of these results are doubtful; see the notes after them.", "values": {"conductivity_W_per_m_K": null}, "structure": {"cell": {"a": 10.382, "b": 14.896, "c": 7.028}, "sites": [["Ba", "4a", 0, 0.2302, 0], ["Te", "4a", 0, 0.0494, 0.3922], ["Te", "8b", 0.1697, 0.4245, 0.6706], ["S", "4a", 0, 0.3191, 0.5324], ["S", "4a", 0, 0.4393, 0.9511], ["S", "8b", 0.1717, 0.0639, 0.85], ["S", "8b", 0.2163, 0.1906, 0.3269]], "relaxed_in": "r²SCAN+rVV10", "starting_structure": "a calculated one from the Alexandria database"}, "ground_state": {"method": "r²SCAN+rVV10", "program": "our DFT code", "energy_above_hull_meV_per_atom": 67, "magnetic_order": "none"}, "notes_on_the_results": {"notes": ["No conductivity was calculated, since the Boltzmann equation needs every phonon to be real.", "There are imaginary modes at 4 of the 6 wavevectors that were calculated. The lowest calculated mode is 27i cm⁻¹ at q = (1/2, 1/2, 0). It has 49% of its kinetic energy on Te, 31% on S and 20% on Ba. S moves furthest. So the crystal would distort at 0 K, unless zero-point motion prevents it. Heat can make such a structure stable, which harmonic phonons can't show."]}, "run_times": {"this_property": ["Our DFT code, r²SCAN+rVV10 single point, 146 runs: from 19 s (20 atoms, 128 k-points) to 3.5 min (40 atoms, 64 k-points) on 16 vCPUs, summing to 3.9 h.", "Our DFT code, r²SCAN DFPT permittivity and Born charges with their ground state (20 atoms, 54 k-points, further k-points of its own for the field's response): 80 s on 16 vCPUs (AMD EPYC).", "phonopy, phonon spectrum and thermal properties from given force constants (20 atoms): 4 s on 4 vCPUs (AMD EPYC).", "phonopy, phonon density of states from given force constants (20 atoms): 2 s on 4 vCPUs (AMD EPYC).", "Together these used 63 vCPU-hours."]}}